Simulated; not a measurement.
{"formula": "CaAl2As2O7", "space_group": "R32", "property": "electric field gradients and quadrupole couplings", "method": {"name": "r²SCAN", "program": "dft", "known_error": "In our tests on 74 crystals, 83 quadrupole couplings of various elements lay typically 10% from the measured ones, and within 25% four times in five, though small ones can be far off."}, "notes": ["The gradients are for atoms at rest. Vzz is the tensor's principal value of largest size. A coupling is the size of eQVzz/h, for the isotope's tabulated quadrupole moment Q (Stone, IAEA, INDC(NDS)-0833, 2021). A site's number counts its element's sites in the structure's order.", "The remaining notes are on the crystal's structure and ground state.", "The gap in r²SCAN is typically 20 to 30% too narrow, by our tests."], "values": {"sites": {"Ca": {"Vzz_1e21_V_per_m2": -1.6, "asymmetry": 0.0, "isotope": "43Ca", "quadrupole_coupling_size_MHz": 1.58, "highest_NQR_line_MHz": 0.338}, "Al": {"Vzz_1e21_V_per_m2": -1.45, "asymmetry": 0.0, "isotope": "27Al", "quadrupole_coupling_size_MHz": 5.16, "highest_NQR_line_MHz": 1.55}, "As": {"Vzz_1e21_V_per_m2": -26.2, "asymmetry": 0.0, "Vzz_axis": "along c", "isotope": "75As", "quadrupole_coupling_size_MHz": 197, "highest_NQR_line_MHz": 98.6}, "O1": {"Vzz_1e21_V_per_m2": 3.72, "asymmetry": 0.0, "isotope": "17O", "quadrupole_coupling_size_MHz": 2.3, "highest_NQR_line_MHz": 0.69}, "O2": {"Vzz_1e21_V_per_m2": 8.82, "asymmetry": 0.58, "isotope": "17O", "quadrupole_coupling_size_MHz": 5.46, "highest_NQR_line_MHz": 1.55}}}, "structure": {"cell": {"a": 5.112, "c": 22.973}, "sites": [["Ca", "3a", 0, 0, 0], ["Al", "6c", 0, 0, 0.4262], ["As", "6c", 0, 0, 0.2293], ["O", "3b", 0, 0, 0.5], ["O", "18f", 0.0134, 0.3859, 0.9352]], "relaxed_in": "r²SCAN", "starting_structure": "a calculated one from the Open Quantum Materials Database"}, "ground_state": {"method": "r²SCAN", "program": "dft", "energy_above_hull_meV_per_atom": 18, "magnetic_order": "none"}, "notes_on_the_results": {"notes": ["By Löwdin's projections, As's p orbital along the axis of Vzz holds 0.98 electrons, and the two across it 0.57 each on average. These counts move charge from anions to cations, so they compare only between sites with like neighbours, and to about 0.03 electron. In our tests such counts followed large changes of a gradient, but not always those of about 10%."]}, "run_times": {"this_property": ["r²SCAN single point with electric field gradients (12 atoms, 256 k-points): 11 s on 4 vCPUs (AMD EPYC).", "r²SCAN single point (12 atoms, 256 k-points): 18 s on 4 vCPUs (AMD EPYC).", "Together these used 1.9 vCPU-minutes."]}}